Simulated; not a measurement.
{"formula": "NaCrHfO4", "space_group": "Imma", "property": "magnetic ground state among collinear orders", "method": {"name": "r²SCAN+U (U = 1 eV on Cr)", "program": "dft", "known_error": "On oxides and halides with a U in our tests, it told rightly whether a magnet has a net moment or is an antiferromagnet in 158 of 184, missed measured ordered moments by 0.3 μB on average, and gave an order to 10 of 11 that really have none. Its competing phases and elements may have used any of our builds. Put on one zero, their energies agreed within 0.13 meV per atom in nine of ten, but about one magnetic run in fifty ended in another state."}, "notes": ["The moments are spins alone, and a site's is that within a sphere whose radius is about 0.4 of its atom's shortest bond.", "The values with spin–orbit coupling rest on a further run, with no atom moved and the spins started along c. All the others leave it out.", "In our tests on oxides, the gap in r²SCAN with a U missed measured ones by 0.5 eV on average, and was about as often too wide as too narrow."], "caution": "Some of these results are doubtful; see the notes after them.", "values": {"magnetic_order": "antiferromagnetic", "kind_of_order_is_decided_in_this_method": true, "net_moment_μB_per_formula_unit": 0.0, "site_moments_μB": {"Cr": [2.49, -2.49]}, "with_spin_orbit": {"sizes_of_spin_moments_μB": {"Cr": 2.49}}, "without_it_on_the_same_k_points": {"sizes_of_spin_moments_μB": {"Cr": 2.49}}, "list_of_orders": [{"order": "the ground state's order (spins opposed in none of the Cr–Cr pairs at 3.07 Å, all at 5.43 Å and none at 6.43 Å)", "energy_meV_per_magnetic_atom": -1.7}, {"order": "spins opposed in half of the Cr–Cr pairs at 3.07 Å, half at 5.43 Å and all at 6.43 Å", "energy_meV_per_magnetic_atom": -1.1}, {"order": "spins opposed in half of the Cr–Cr pairs at 3.07 Å, half at 5.43 Å and none at 6.43 Å", "energy_meV_per_magnetic_atom": -1.1}, {"order": "spins opposed in none of the Cr–Cr pairs at 3.07 Å, half at 5.43 Å and all at 6.43 Å", "energy_meV_per_magnetic_atom": -0.9}, {"order": "spins opposed in all of the Cr–Cr pairs at 3.07 Å, none at 5.43 Å and none at 6.43 Å", "energy_meV_per_magnetic_atom": -0.8}, {"order": "parallel spins", "energy_meV_per_magnetic_atom": 0}]}, "structure": {"cell": {"a": 6.148, "b": 6.429, "c": 8.744}, "sites": [["Na", "4e", 0, 0.25, 0.6313], ["Cr", "4c", 0.25, 0.25, 0.25], ["Hf", "4a", 0, 0, 0], ["O", "8h", 0, 0.0447, 0.236], ["O", "8i", 0.2179, 0.25, 0.0165]], "relaxed_in": "r²SCAN+U (U = 1 eV on Cr)", "starting_structure": "a calculated one from the Alexandria database"}, "ground_state": {"method": "r²SCAN+U", "program": "dft", "energy_above_hull_meV_per_atom": 102}, "notes_on_the_results": {"notes": ["By their coarse meshes of k-points, the list's energies can be several meV off.", "Spins are parallel out to 3.07 Å, and opposed in all of the Cr–Cr pairs at 5.43 Å and in none at 6.15 Å. The spins form alternating (001) layers, 4.4 Å apart.", "This is the lowest state found from nine collinear starts. The list's distances and energies, per Cr, are from rougher runs with fewer k-points, on the structure relaxed from parallel spins. With the full k-points, and relaxed only where that promised a gain, this state lies 1.7 meV per Cr below parallel spins. Relaxing this order promised next to no gain, so its structure is the one to which the parallel start relaxed. The list leaves out further states, from +0.1 up."]}}